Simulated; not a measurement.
{"formula": "Ag5BiSe4", "space_group": "Immm", "property": "relaxed structure and formation energy", "method": {"name": "r²SCAN", "program": "dft", "known_error": "On compounds other than oxides and halides in our tests, it missed measured formation enthalpies by 0.06 eV per atom and volumes by 1.6% on average. Its competing phases and elements may have used any of our builds. Put on one zero, their energies agreed within 0.13 meV per atom in nine of ten, but about one magnetic run in fifty ended in another state."}, "notes": ["A learned potential took the relaxation's first steps, and DFT finished it. No distortion of lower symmetry was looked for, except any that an order of spins or orbitals brings, so the crystal may be unstable against one.", "The values with spin–orbit coupling rest on a further run, with no atom moved. All the others leave it out. In our tests on four compounds of Pb, formation energies lay 0.12 eV per atom below measured enthalpies on average without the coupling, and 0.03 below with it.", "The hull is built from a list of measured and predicted phases of these elements, in the same method. Most of those were relaxed by a learned potential and then loosely by DFT, which in a few left the potential's cell as it was.", "In our tests the cohesive energies of 22 transition metals missed by 0.4 eV per atom on average, and a compound carries its elements' errors in proportion.", "Without spin–orbit coupling, which lowers free atoms of Tl, Pb, Bi and Po, the cohesive energy is too high.", "A label such as Ag1 counts that element's sites, in the structure's order.", "The formation energy is relative to fcc Ag, rhombohedral Bi and trigonal Se.", "Our list of phases has no other structure of this formula, so none was compared.", "Its two gaps alone don't show whether spin–orbit coupling has inverted the bands.", "r²SCAN puts Cu's and Ag's filled d levels too high, so such a compound's gap is typically 0.6 to 1.1 eV too narrow, and can close.", "With spin–orbit coupling a gap in r²SCAN is usually too narrow, unless the bands are inverted, so it needn't be nearer the real one than the gap without."], "caution": "Some of these results are doubtful; see the notes after them.", "structure": {"cell": {"a": 4.201, "b": 7.877, "c": 14.607}, "sites": [["Ag", "2a", 0, 0, 0], ["Ag", "8l", 0, 0.2334, 0.3161], ["Bi", "2d", 0.5, 0, 0.5], ["Se", "4h", 0, 0.2701, 0.5], ["Se", "4j", 0.5, 0, 0.2974]], "relaxed_in": "r²SCAN", "before_relaxation": {"source": "a calculated one from the Alexandria database", "space_group": "Immm", "cell": {"a": 4.278, "b": 7.87, "c": 14.711}, "sites": [["Ag", "2a", 0, 0, 0], ["Ag", "8l", 0, 0.2277, 0.3165], ["Bi", "2d", 0.5, 0, 0.5], ["Se", "4h", 0, 0.271, 0.5], ["Se", "4j", 0.5, 0, 0.2965]]}}, "values": {"formation_energy_eV_per_atom": -0.143, "energy_above_hull_meV_per_atom": 65, "cohesive_energy_eV_per_atom": 2.82, "band_gap_eV": 0.23, "gap_is_direct": false, "least_direct_gap_eV": 0.36, "density_g_per_cm3": 7.31, "volume_Å3_per_atom": 24.17, "magnetic_order": "none", "formation_energy_with_spin_orbit_eV_per_atom": -0.117, "band_gap_with_spin_orbit_eV": 0.09, "least_direct_gap_with_spin_orbit_eV": 0.28, "dimensions_of_bonding": 3, "is_polar": false, "nearest_neighbours_Å": {"Ag–Se": 2.68, "Bi–Se": 2.96}, "neighbours": {"Ag1": "4 Se at 2.77 Å [AgSe₄ square, angles 82 to 98°]", "Ag2": "4 Se (1 at 2.68, 1 at 2.70 and 2 at 2.81 Å) and 2 Ag at 2.87 Å [AgSe₄ tetrahedron, angles 97 to 122°]", "Bi": "6 Se (2 at 2.96 and 4 at 2.99 Å) [BiSe₆ octahedron]", "Se1": "4 Ag (2 at 2.70 and 2 at 2.77 Å) and 2 Bi at 2.99 Å", "Se2": "6 Ag (2 at 2.68 and 4 at 2.81 Å) and 1 Bi at 2.96 Å"}, "shortest_distances_of_other_pairs_Å": {"Ag–Bi": 3.87}, "lowest_mixture_of_other_formulas": [{"formula": "Ag2Se", "space_group": "P2_12_12_1", "share_of_atoms": 0.6, "formation_energy_eV_per_atom": -0.132, "structure_is_from": "the Materials Project"}, {"formula": "AgBiSe2", "space_group": "R-3m", "share_of_atoms": 0.4, "formation_energy_eV_per_atom": -0.322, "structure_is_from": "the Materials Project"}], "energy_above_that_mixture_meV_per_atom": 65}, "notes_on_the_results": {"notes": ["With a gap as narrow as this crystal's, r²SCAN can put the wrong valley lowest, as it does in Ge.", "Through its 4 Se, Ag1 shares edges with 2 Ag and 2 Bi, and corners with 8 Ag (Ag–Se–Ag 94°) and 4 Bi. Through its 4 Se, Ag2 shares edges with 3 Ag and 2 Bi, and corners with 12 Ag (Ag–Se–Ag 94 to 169°) and 1 Bi. Through its 6 Se, Bi shares edges with 10 Ag and 2 Bi, and corners with 8 Ag.", "No moments survive from a start with parallel spins.", "The band gap is indirect, from the zone-boundary point k = (0, 0, 1) to a point near k = (0, 0.5, 0). The least direct gap lies at a point near k = (0, 0, 0.31). Here k is in the reciprocal axes of the conventional cell."]}, "run_times": {"relaxation_and_ground_state": ["The learned potential PET-MAD, first guess at the structure, which DFT may not use (10 atoms): 10 s on 4 vCPUs (AMD EPYC).", "r²SCAN single point, 5 runs (10 atoms): from 7 s (48 k-points, light settings) to 31 s (192 k-points) on 4 vCPUs (Intel Xeon), summing to 87 s.", "r²SCAN relaxation (10 atoms, 80 k-points, 5 steps): 46 s on 4 vCPUs (Intel Xeon).", "r²SCAN single point with band energies (10 atoms, 120 k-points, bands at 117 k-points): 7 s on 16 vCPUs (Intel Xeon).", "r²SCAN single point with band energies, 2 runs (10 atoms, 120 k-points): 22 s (bands at 17 k-points) and 36 s (bands at 28 k-points) on 4 vCPUs (Intel Xeon).", "r²SCAN+SOC single point with band energies, 2 runs (10 atoms, 48 k-points): 27 s (with a search for the band edges over many further k-points) and 40 s (bands at 11 k-points) on 16 vCPUs (Intel Xeon).", "Together these used 33 vCPU-minutes."]}}